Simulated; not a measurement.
{"formula": "Pb2TbUS6", "space_group": "R3", "property": "effective masses", "method": {"name": "r²SCAN+rVV10 without spin–orbit coupling or phonons, as the bare bands' conductivity masses, averaged over each edge's carriers at 300 K", "program": "Our DFT code and BoltzTraP2 26.3.1"}, "notes": ["A carrier's mass is the harmonic mean over directions.", "The distance to the next band is the least at one k-point, among the states within 0.1 eV of the edge.", "Real 4f levels, which are left out, can lie within the gap, and then take the place of a band edge.", "The moments are held in their order, which a real crystal may have lost at 300 K. Another order, even of nearly the same energy, can halve or double a heavy mass.", "Values are capped at 50 mₑ. A heavier mass is only rough, and the interpolation's noise can make it far too light.", "In reality an actinide's 5f bands are much changed by spin–orbit coupling and by correlation, which are left out, so the figures for any edge that is made of them are only a rough guide.", "The remaining notes are on the crystal's structure and ground state.", "Tb is calculated as trivalent, with its 4f electrons held in the core, so their moment and levels are left out. Its PAW file is pslibrary's, regenerated with an added f projector that was set by agreement with VASP.", "A partly filled 5f shell has several states in r²SCAN, and a calculation can end in one that is up to 0.1 eV per atom above the lowest, with another gap and another ranking of the magnetic orders.", "The ground state's moments on uranium are the spins alone, without the orbital moments that spin–orbit coupling brings. The real moments on uranium, and their order, may be quite different, or they may vanish.", "r²SCAN puts the filled 5f levels of uranium too high and the empty ones too low, so the real gap may be much wider than r²SCAN's.", "With spin–orbit coupling a gap in r²SCAN+rVV10 is usually too narrow, so it needn't be nearer the real one than the gap without.", "The ground state's values with spin–orbit coupling are our DFT code's without it, plus the changes that VASP finds in r²SCAN, since our DFT code can't add it with our PAW files that hold 4f electrons in the core.", "r²SCAN+rVV10 can choose the wrong magnetic order, or give one to a crystal that really has none."], "caution": "Some of these results are doubtful; see the notes after them.", "values": {"electron_mass_mₑ": 6.2, "electron_masses_by_direction_mₑ": {"in the ab plane": 4.7, "along c": 16}, "electron_density_of_states_mass_mₑ": 7.4, "effective_density_of_conduction_states_at_300_K_per_cm3": 5e+20, "distance_to_the_next_conduction_band_of_its_spin_eV": 0.03, "hole_mass_mₑ": "over 50", "hole_masses_by_direction_mₑ": {"in the ab plane": "over 50", "along c": "over 50"}, "hole_density_of_states_mass_mₑ": 17, "effective_density_of_valence_states_at_300_K_per_cm3": 1.8e+21, "distance_to_the_next_valence_band_of_its_spin_eV": 0.14}, "structure": {"cell": {"a": 7.16, "c": 18.008}, "sites": [["Pb", "3a", 0, 0, 0], ["Pb", "3a", 0, 0, 0.4965], ["Tb", "3a", 0, 0, 0.209], ["U", "3a", 0, 0, 0.7057], ["S", "9b", 0.0656, 0.3389, 0.7808], ["S", "9b", 0.0685, 0.7106, 0.2825]], "relaxed_in": "r²SCAN+rVV10", "starting_structure": "a calculated one from the Alexandria database"}, "ground_state": {"method": "r²SCAN+rVV10", "program": "our DFT code", "energy_above_hull_meV_per_atom": 50, "magnetic_order_without_4f_moments": "antiferromagnetic"}, "notes_on_the_results": {"notes": ["Holes: 120 mₑ in the ab plane and 880 along c, with a harmonic mean of 170. Their density-of-states mass, with all bands and valleys, is 17.3 mₑ. At the edge's own wavevector, the next band of its spin lies 0.15 eV lower. Among the states within 0.1 eV of the edge, that vertical distance falls to about 0.14 eV.", "The magnetic cell is twice as large as the crystal's primitive cell. That folds the bands, so the next band can be the same one, brought from another wavevector.", "The remaining notes are on the crystal's structure and ground state.", "The spins lie 7.2 Å or more apart and hardly couple, so they would be paramagnetic at all but the lowest temperatures.", "The ground state's band edges weren't searched for again with spin–orbit coupling, so its gap with that may be too wide."], "on_the_method": {"known_error": "We have no test on magnets or on bands as narrow as its electrons' and holes', whose masses depend strongly on the functional, and whose real carriers often hop as small polarons."}}, "run_times": {"this_property": ["Our DFT code, r²SCAN+rVV10 single point with band energies, 6 runs (20 atoms, 81 k-points, spin-polarised): from 14 s (bands at 1 k-point) to 4.2 min (bands at 320 k-points) on 16 vCPUs, summing to 8.5 min.", "BoltzTraP2, band interpolation and Boltzmann transport (20 atoms, 24 bands, 189 irreducible k-points): 9 s on 4 vCPUs (AMD EPYC).", "Together these used 2.3 vCPU-hours."]}}